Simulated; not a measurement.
{"material": "amorphous Si₀.₉Y₀.₁O₁.₉₅ on GaN", "family": "amorphous insulators on GaN and silicon carbide", "design": {"channel": "GaN", "host": "Si", "guest": "Y", "share": 0.1, "nitrogen": 0}, "what": "one periodic stack of amorphous Si₀.₉Y₀.₁O₁.₉₅ and GaN(0001), with two interfaces", "formula": "Ga120Y4H18N120O87Si36", "method": "Quenched from the melt with the learned potential PET-MAD, and partly relaxed in r²SCAN with the channel's inner planes held. The barriers use this stack's line-up, HSE06 edges for the channel, and dielectric-dependent PBE0 edges for the vibrating glass. The channel is two mirrored halves, whose backs are capped with hydrogen and face each other across a gap.", "check_against_measurements": {"summary": "Barriers for holes were compared with 18 photoemission values from three groups, mostly of simple oxides on GaN. A change of insulator within one group's values was 0.63 eV off, against 1.03 eV for predicting no change, but among the metal oxides alone it was hardly better than predicting no change. Barriers for electrons failed the same check (1.6 eV off, no better than no change), and oxynitrides, the interface's own dipole and the other properties are unchecked.", "properties": {"barrier for holes": {"bar": "missed, with an error in a change of 0.63 eV, where 0.5 was allowed and predicting no change gives 1.03", "least_change_taken_as_resolved": "0.65 eV"}}, "failed": {"barrier for electrons": "an error in a change of 1.63 eV, against a bar of 0.50 and 1.60 for predicting no change"}}, "known_limit": "Against 12 measured cases on GaN and SiC, ten of this method's conduction edges were within about 0.8 eV, as often high as low. MgO's was about 3 eV too low, and that of an oxide of Al and Ti 1.5 eV too high. So a change in the barrier for electrons between insulators was no better than predicting none.", "caveats": ["By our own rule, a cell is partly crystallised if its cations' strongest Bragg peak is over half a perfect crystal's. Glassy ones have 0.15 to 0.4 of it, and some lie between.", "The hybrid's gaps of these glasses can miss those of real films by about 2 eV either way. Silica's is 9.9 eV against a measured 8.9 (Afanas'ev and Stesmans, 2000), and MgO's barriers on GaN are 2.3 eV for holes and 0.1 for electrons, against a measured 1.2 and 2.8 (Supardan and colleagues, 2019)."], "against_photoemission": "This very pair wasn't compared. In the check's SiO₂ on GaN, the barrier for holes is within 0.1 eV of the median of 2 series of measurements (whose values span 1.2 eV). This design may miss by another amount.", "quench_ps": 13.8, "partly_crystallised": false, "strongest_bragg_peak_of_the_cations": 0.243, "barriers_ev": {"electrons": 4.285, "holes": 1.421}, "r2scan_gap_at_one_k_point_ev": 0.085, "largest_force_left_ev_angstrom": 0.081, "structure_from_learned_potential": {"lattice_angstrom": [[9.567, 5.524, 0.0], [-9.567, 5.524, 0.0], [0.0, 0.0, 47.635]], "sites_fractional": [["Ga", 0.9997, 0.5027, 0.5913], ["Ga", 0.1708, 0.829, 0.5909], ["Ga", 0.0052, 0.9988, 0.5885], ["Ga", 0.1664, 0.3346, 0.5916], ["Ga", 0.3387, 0.667, 0.591], ["Ga", 0.3313, 0.1618, 0.5898], ["Ga", 0.4969, 0.4947, 0.5879], ["Ga", 0.67, 0.8299, 0.5905], ["Ga", 0.5061, 0.9939, 0.5913], ["Ga", 0.6679, 0.3375, 0.5892], ["Ga", 0.8341, 0.6642, 0.5868], ["Ga", 0.8354, 0.1683, 0.5832], ["N", 0.1689, 0.6627, 0.5765], ["N", 0.3388, 0.9964, 0.577], ["N", 0.166, 0.1681, 0.576], ["N", 0.3292, 0.4978, 0.5758], ["N", 0.5068, 0.8305, 0.5753], ["N", 0.4971, 0.3263, 0.5754], ["N", 0.6666, 0.6631, 0.5753], ["N", 0.8371, 0.0007, 0.5763], ["N", 0.6668, 0.1674, 0.5766], ["N", 0.8355, 0.5006, 0.5744], ["N", 0.0034, 0.832, 0.5755], ["N", 0.0006, 0.3367, 0.576], ["Ga", 0.1672, 0.666, 0.5356], ["Ga", 0.334, 0.9991, 0.5356], ["Ga", 0.167, 0.1678, 0.535], ["Ga", 0.3322, 0.5002, 0.5351], ["Ga", 0.5004, 0.8324, 0.535], ["Ga", 0.4992, 0.3321, 0.5347], ["Ga", 0.6662, 0.6661, 0.5345], ["Ga", 0.8335, 0.9984, 0.5342], ["Ga", 0.6646, 0.1664, 0.5345], ["Ga", 0.8342, 0.5, 0.5342], ["Ga", 0.0012, 0.833, 0.5345], ["Ga", 0.0023, 0.3361, 0.5346], ["N", 0.0, 0.5, 0.5211], ["N", 0.1667, 0.8333, 0.5211], ["N", 0.0, 0.0, 0.5211], ["N", 0.1667, 0.3333, 0.5211], ["N", 0.3333, 0.6667, 0.5211], ["N", 0.3333, 0.1667, 0.5211], ["N", 0.5, 0.5, 0.5211], ["N", 0.6667, 0.8333, 0.5211], ["N", 0.5, 0.0, 0.5211], ["N", 0.6667, 0.3333, 0.5211], ["N", 0.8333, 0.6667, 0.5211], ["N", 0.8333, 0.1667, 0.5211], ["Ga", 0.0, 0.5, 0.48], ["Ga", 0.1667, 0.8333, 0.48], ["Ga", 0.0, 0.0, 0.48], ["Ga", 0.1667, 0.3333, 0.48], ["Ga", 0.3333, 0.6667, 0.48], ["Ga", 0.3333, 0.1667, 0.48], ["Ga", 0.5, 0.5, 0.48], ["Ga", 0.6667, 0.8333, 0.48], ["Ga", 0.5, 0.0, 0.48], ["Ga", 0.6667, 0.3333, 0.48], ["Ga", 0.8333, 0.6667, 0.48], ["Ga", 0.8333, 0.1667, 0.48], ["N", 0.1667, 0.6667, 0.4665], ["N", 0.3333, 1.0, 0.4665], ["N", 0.1667, 0.1667, 0.4665], ["N", 0.3333, 0.5, 0.4665], ["N", 0.5, 0.8333, 0.4665], ["N", 0.5, 0.3333, 0.4665], ["N", 0.6667, 0.6667, 0.4665], ["N", 0.8333, 1.0, 0.4665], ["N", 0.6667, 0.1667, 0.4665], ["N", 0.8333, 0.5, 0.4665], ["N", 0.0, 0.8333, 0.4665], ["N", 1.0, 0.3333, 0.4665], ["Ga", 0.1667, 0.6667, 0.4254], ["Ga", 0.3333, 1.0, 0.4254], ["Ga", 0.1667, 0.1667, 0.4254], ["Ga", 0.3333, 0.5, 0.4254], ["Ga", 0.5, 0.8333, 0.4254], ["Ga", 0.5, 0.3333, 0.4254], ["Ga", 0.6667, 0.6667, 0.4254], ["Ga", 0.8333, 1.0, 0.4254], ["Ga", 0.6667, 0.1667, 0.4254], ["Ga", 0.8333, 0.5, 0.4254], ["Ga", 0.0, 0.8333, 0.4254], ["Ga", 1.0, 0.3333, 0.4254], ["N", 0.0, 0.5, 0.412], ["N", 0.1667, 0.8333, 0.412], ["N", 0.0, 0.0, 0.412], ["N", 0.1667, 0.3333, 0.412], ["N", 0.3333, 0.6667, 0.412], ["N", 0.3333, 0.1667, 0.412], ["N", 0.5, 0.5, 0.412], ["N", 0.6667, 0.8333, 0.412], ["N", 0.5, 0.0, 0.412], ["N", 0.6667, 0.3333, 0.412], ["N", 0.8333, 0.6667, 0.412], ["N", 0.8333, 0.1667, 0.412], ["Ga", 0.0, 0.5, 0.3709], ["Ga", 0.1667, 0.8333, 0.3709], ["Ga", 0.0, 0.0, 0.3709], ["Ga", 0.1667, 0.3333, 0.3709], ["Ga", 0.3333, 0.6667, 0.3709], ["Ga", 0.3333, 0.1667, 0.3709], ["Ga", 0.5, 0.5, 0.3709], ["Ga", 0.6667, 0.8333, 0.3709], ["Ga", 0.5, 0.0, 0.3709], ["Ga", 0.6667, 0.3333, 0.3709], ["Ga", 0.8333, 0.6667, 0.3709], ["Ga", 0.8333, 0.1667, 0.3709], ["N", 0.1667, 0.6667, 0.3575], ["N", 0.3333, 1.0, 0.3575], ["N", 0.1667, 0.1667, 0.3575], ["N", 0.3333, 0.5, 0.3575], ["N", 0.5, 0.8333, 0.3575], ["N", 0.5, 0.3333, 0.3575], ["N", 0.6667, 0.6667, 0.3575], ["N", 0.8333, 1.0, 0.3575], ["N", 0.6667, 0.1667, 0.3575], ["N", 0.8333, 0.5, 0.3575], ["N", 0.0, 0.8333, 0.3575], ["N", 1.0, 0.3333, 0.3575], ["H", 0.3333, 1.0, 0.3361], ["H", 0.1667, 0.1667, 0.3361], ["H", 0.3333, 0.5, 0.3361], ["H", 0.5, 0.8333, 0.3361], ["H", 0.6667, 0.6667, 0.3361], ["H", 0.6667, 0.1667, 0.3361], ["H", 0.8333, 0.5, 0.3361], ["H", 0.0, 0.8333, 0.3361], ["H", 1.0, 0.3333, 0.3361], ["Ga", 0.0067, 0.5002, 0.9996], ["Ga", 0.1644, 0.8363, 0.9995], ["Ga", 0.993, 0.0076, 0.9999], ["Ga", 0.1662, 0.3347, 0.0006], ["Ga", 0.3351, 0.6734, 0.9999], ["Ga", 0.3295, 0.1658, 0.0027], ["Ga", 0.5, 0.5075, 0.0065], ["Ga", 0.662, 0.8313, 0.0014], ["Ga", 0.4949, 0.0011, 0.001], ["Ga", 0.6695, 0.3385, 0.0063], ["Ga", 0.8255, 0.6603, 0.9963], ["Ga", 0.8278, 0.1657, 0.0022], ["N", 0.1667, 0.6715, 0.0135], ["N", 0.3306, 0.0013, 0.015], ["N", 0.1654, 0.1686, 0.0141], ["N", 0.3329, 0.5051, 0.0145], ["N", 0.4967, 0.8377, 0.0144], ["N", 0.4997, 0.3372, 0.013], ["N", 0.67, 0.6663, 0.0147], ["N", 0.8259, 0.9978, 0.0149], ["N", 0.6603, 0.168, 0.0143], ["N", 0.8394, 0.5027, 0.0128], ["N", 0.9916, 0.8336, 0.0101], ["N", 0.9984, 0.3306, 0.0141], ["Ga", 0.1671, 0.6678, 0.0543], ["Ga", 0.3328, 0.9989, 0.0553], ["Ga", 0.1656, 0.1667, 0.055], ["Ga", 0.3319, 0.501, 0.0556], ["Ga", 0.4992, 0.8335, 0.0549], ["Ga", 0.499, 0.3329, 0.056], ["Ga", 0.6693, 0.6683, 0.0555], ["Ga", 0.8326, 0.9994, 0.0552], ["Ga", 0.6657, 0.165, 0.0557], ["Ga", 0.8367, 0.5028, 0.0547], ["Ga", 0.9987, 0.8333, 0.0532], ["Ga", 1.0, 0.3332, 0.0548], ["N", 0.0, 0.5, 0.068], ["N", 0.1667, 0.8333, 0.068], ["N", 0.0, 0.0, 0.068], ["N", 0.1667, 0.3333, 0.068], ["N", 0.3333, 0.6667, 0.068], ["N", 0.3333, 0.1667, 0.068], ["N", 0.5, 0.5, 0.068], ["N", 0.6667, 0.8333, 0.068], ["N", 0.5, 0.0, 0.068], ["N", 0.6667, 0.3333, 0.068], ["N", 0.8333, 0.6667, 0.068], ["N", 0.8333, 0.1667, 0.068], ["Ga", 0.0, 0.5, 0.109], ["Ga", 0.1667, 0.8333, 0.109], ["Ga", 0.0, 0.0, 0.109], ["Ga", 0.1667, 0.3333, 0.109], ["Ga", 0.3333, 0.6667, 0.109], ["Ga", 0.3333, 0.1667, 0.109], ["Ga", 0.5, 0.5, 0.109], ["Ga", 0.6667, 0.8333, 0.109], ["Ga", 0.5, 0.0, 0.109], ["Ga", 0.6667, 0.3333, 0.109], ["Ga", 0.8333, 0.6667, 0.109], ["Ga", 0.8333, 0.1667, 0.109], ["N", 0.1667, 0.6667, 0.1225], ["N", 0.3333, 1.0, 0.1225], ["N", 0.1667, 0.1667, 0.1225], ["N", 0.3333, 0.5, 0.1225], ["N", 0.5, 0.8333, 0.1225], ["N", 0.5, 0.3333, 0.1225], ["N", 0.6667, 0.6667, 0.1225], ["N", 0.8333, 1.0, 0.1225], ["N", 0.6667, 0.1667, 0.1225], ["N", 0.8333, 0.5, 0.1225], ["N", 0.0, 0.8333, 0.1225], ["N", 1.0, 0.3333, 0.1225], ["Ga", 0.1667, 0.6667, 0.1636], ["Ga", 0.3333, 1.0, 0.1636], ["Ga", 0.1667, 0.1667, 0.1636], ["Ga", 0.3333, 0.5, 0.1636], ["Ga", 0.5, 0.8333, 0.1636], ["Ga", 0.5, 0.3333, 0.1636], ["Ga", 0.6667, 0.6667, 0.1636], ["Ga", 0.8333, 1.0, 0.1636], ["Ga", 0.6667, 0.1667, 0.1636], ["Ga", 0.8333, 0.5, 0.1636], ["Ga", 0.0, 0.8333, 0.1636], ["Ga", 1.0, 0.3333, 0.1636], ["N", 0.0, 0.5, 0.177], ["N", 0.1667, 0.8333, 0.177], ["N", 0.0, 0.0, 0.177], ["N", 0.1667, 0.3333, 0.177], ["N", 0.3333, 0.6667, 0.177], ["N", 0.3333, 0.1667, 0.177], ["N", 0.5, 0.5, 0.177], ["N", 0.6667, 0.8333, 0.177], ["N", 0.5, 0.0, 0.177], ["N", 0.6667, 0.3333, 0.177], ["N", 0.8333, 0.6667, 0.177], ["N", 0.8333, 0.1667, 0.177], ["Ga", 0.0, 0.5, 0.2181], ["Ga", 0.1667, 0.8333, 0.2181], ["Ga", 0.0, 0.0, 0.2181], ["Ga", 0.1667, 0.3333, 0.2181], ["Ga", 0.3333, 0.6667, 0.2181], ["Ga", 0.3333, 0.1667, 0.2181], ["Ga", 0.5, 0.5, 0.2181], ["Ga", 0.6667, 0.8333, 0.2181], ["Ga", 0.5, 0.0, 0.2181], ["Ga", 0.6667, 0.3333, 0.2181], ["Ga", 0.8333, 0.6667, 0.2181], ["Ga", 0.8333, 0.1667, 0.2181], ["N", 0.1667, 0.6667, 0.2315], ["N", 0.3333, 1.0, 0.2315], ["N", 0.1667, 0.1667, 0.2315], ["N", 0.3333, 0.5, 0.2315], ["N", 0.5, 0.8333, 0.2315], ["N", 0.5, 0.3333, 0.2315], ["N", 0.6667, 0.6667, 0.2315], ["N", 0.8333, 1.0, 0.2315], ["N", 0.6667, 0.1667, 0.2315], ["N", 0.8333, 0.5, 0.2315], ["N", 0.0, 0.8333, 0.2315], ["N", 1.0, 0.3333, 0.2315], ["H", 0.3333, 1.0, 0.2529], ["H", 0.1667, 0.1667, 0.2529], ["H", 0.3333, 0.5, 0.2529], ["H", 0.5, 0.8333, 0.2529], ["H", 0.6667, 0.6667, 0.2529], ["H", 0.6667, 0.1667, 0.2529], ["H", 0.8333, 0.5, 0.2529], ["H", 0.0, 0.8333, 0.2529], ["H", 1.0, 0.3333, 0.2529], ["Si", 0.7579, 0.7666, 0.7966], ["O", 0.2757, 0.1448, 0.8754], ["O", 0.3576, 0.8745, 0.6659], ["Si", 0.3049, 0.7819, 0.8796], ["O", 0.5816, 0.5891, 0.672], ["O", 0.8689, 0.0499, 0.6984], ["O", 0.207, 0.1009, 0.8089], ["O", 0.7981, 0.2584, 0.6999], ["O", 0.3448, 0.9408, 0.8712], ["Y", 0.6096, 0.3168, 0.6965], ["O", 0.7844, 0.9868, 0.9247], ["O", 0.5323, 0.2065, 0.8242], ["Si", 0.5258, 0.4939, 0.7857], ["Si", 0.1091, 0.3316, 0.7549], ["Si", 0.9116, 0.211, 0.7034], ["Si", 0.2296, 0.2545, 0.8059], ["O", 0.1937, 0.4906, 0.9166], ["O", 0.1239, 0.1525, 0.6666], ["O", 0.9883, 0.676, 0.7378], ["Si", 0.0119, 0.607, 0.8916], ["Si", 0.41, 0.4721, 0.7292], ["O", 0.0301, 0.9952, 0.9193], ["Si", 0.1498, 0.3091, 0.6606], ["O", 0.538, 0.1988, 0.8798], ["O", 0.4311, 0.4154, 0.8726], ["O", 0.6526, 0.8728, 0.8427], ["O", 0.6915, 0.7879, 0.7116], ["O", 0.7671, 0.2682, 0.8508], ["O", 0.554, 0.975, 0.6272], ["O", 0.0524, 0.4928, 0.9634], ["O", 0.3594, 0.0004, 0.7905], ["O", 0.5862, 0.0145, 0.808], ["O", 0.9626, 0.504, 0.6288], ["Si", 0.7717, 0.6096, 0.9278], ["O", 0.1511, 0.8618, 0.8257], ["O", 0.1122, 0.3186, 0.6282], ["O", 0.0658, 0.6223, 0.8057], ["O", 0.3429, 0.0557, 0.9184], ["O", 0.9927, 0.6466, 0.8596], ["Si", 0.4601, 0.4444, 0.6567], ["O", 0.6696, 0.4388, 0.8569], ["O", 0.3269, 0.658, 0.9607], ["O", 0.0998, 0.685, 0.68], ["O", 0.4653, 0.9949, 0.9612], ["O", 0.309, 0.4196, 0.6685], ["O", 0.7344, 0.8982, 0.79], ["O", 0.6004, 0.1987, 0.77], ["Si", 0.6286, 0.2778, 0.8513], ["O", 0.4812, 0.3172, 0.6649], ["Si", 0.2752, 0.2883, 0.8671], ["Si", 0.748, 0.8083, 0.8533], ["Si", 0.5595, 0.6997, 0.6905], ["O", 0.2438, 0.6996, 0.8499], ["O", 0.173, 0.9511, 0.671], ["O", 0.6533, 0.6633, 0.8698], ["O", 0.9083, 0.6191, 0.9139], ["O", 0.1871, 0.3006, 0.8933], ["Si", 0.7099, 0.3676, 0.7657], ["O", 0.3692, 0.6988, 0.6283], ["O", 0.7328, 0.8308, 0.6263], ["O", 0.9524, 0.8983, 0.7278], ["Y", 0.9585, 0.5252, 0.7064], ["Si", 0.0021, 0.4646, 0.7944], ["O", 0.7618, 0.5759, 0.9617], ["O", 0.7822, 0.1469, 0.9648], ["Si", 0.201, 0.9607, 0.7978], ["O", 0.191, 0.8759, 0.962], ["O", 0.3295, 0.1516, 0.964], ["Si", 0.827, 0.5057, 0.6407], ["Y", 0.183, 0.1904, 0.9322], ["Si", 0.9019, 0.2554, 0.842], ["Si", 0.973, 0.7989, 0.7504], ["O", 0.6172, 0.7822, 0.9661], ["O", 0.9932, 0.2471, 0.926], ["O", 0.97, 0.2438, 0.7365], ["O", 0.1225, 0.2526, 0.7829], ["O", 0.992, 0.0966, 0.966], ["O", 0.5468, 0.812, 0.6711], ["O", 0.4792, 0.3814, 0.7208], ["Si", 0.8512, 0.8974, 0.7032], ["O", 0.634, 0.4399, 0.7816], ["O", 0.4314, 0.7852, 0.8966], ["O", 0.4298, 0.6065, 0.7112], ["O", 0.7505, 0.4136, 0.7342], ["O", 0.476, 0.5459, 0.7596], ["O", 0.2793, 0.1247, 0.6262], ["Si", 0.7039, 0.9768, 0.8152], ["O", 0.6087, 0.6315, 0.8055], ["O", 0.0048, 0.9544, 0.6286], ["O", 0.1704, 0.7219, 0.9013], ["O", 0.8434, 0.6667, 0.6292], ["Si", 0.33, 0.0113, 0.9508], ["O", 0.2029, 0.2878, 0.8383], ["Si", 0.5202, 0.1073, 0.7971], ["O", 0.6329, 0.4964, 0.9105], ["Si", 0.1124, 0.7064, 0.8346], ["O", 0.1547, 0.8029, 0.628], ["O", 0.8019, 0.4943, 0.6742], ["O", 0.8386, 0.8021, 0.8273], ["Si", 0.8717, 0.9112, 0.9099], ["O", 0.7841, 0.7606, 0.9246], ["O", 0.0086, 0.3834, 0.8226], ["Si", 0.1924, 0.8182, 0.6611], ["Si", 0.06, 0.355, 0.8976], ["O", 0.0961, 0.4611, 0.7688], ["O", 0.3906, 0.3713, 0.8017], ["O", 0.8751, 0.8344, 0.6739], ["Si", 0.1932, 0.5082, 0.9495], ["O", 0.0452, 0.322, 0.6836], ["O", 0.1044, 0.9001, 0.7709], ["O", 0.4665, 0.4794, 0.6243], ["O", 0.2419, 0.3799, 0.7355], ["Si", 0.5973, 0.5027, 0.8768], ["Si", 0.8539, 0.8162, 0.6408], ["Si", 0.3763, 0.0841, 0.8845], ["O", 0.8558, 0.9116, 0.8769], ["Si", 0.8834, 0.1197, 0.9451], ["O", 0.9813, 0.4489, 0.8939], ["Si", 0.1579, 0.0508, 0.6486], ["Si", 0.4578, 0.8386, 0.647], ["O", 0.2171, 0.379, 0.9632], ["Y", 0.5294, 0.8475, 0.9359], ["O", 0.8486, 0.1126, 0.8247], ["O", 0.6886, 0.3832, 0.626], ["O", 0.8414, 0.3975, 0.7859], ["O", 0.9746, 0.2505, 0.871], ["O", 0.8391, 0.7389, 0.7725]]}, "structure_after_r2scan": {"lattice_angstrom": [[9.567, 5.524, 0.0], [-9.567, 5.524, 0.0], [0.0, 0.0, 47.635]], "sites_fractional": [["Ga", 0.9987, 0.502, 0.5907], ["Ga", 0.1697, 0.8291, 0.5898], ["Ga", 0.0044, 0.9983, 0.5881], ["Ga", 0.1668, 0.3339, 0.5917], ["Ga", 0.3379, 0.6675, 0.5901], ["Ga", 0.331, 0.1623, 0.5901], ["Ga", 0.4951, 0.4929, 0.5883], ["Ga", 0.6682, 0.8297, 0.5897], ["Ga", 0.5053, 0.9943, 0.5906], ["Ga", 0.667, 0.3377, 0.5888], ["Ga", 0.8334, 0.6636, 0.5869], ["Ga", 0.8362, 0.1687, 0.584], ["N", 0.1681, 0.6622, 0.5759], ["N", 0.3382, 0.9969, 0.5767], ["N", 0.1659, 0.1675, 0.576], ["N", 0.329, 0.4978, 0.5757], ["N", 0.5062, 0.8313, 0.5747], ["N", 0.4964, 0.3256, 0.5751], ["N", 0.6646, 0.6609, 0.5755], ["N", 0.8367, 0.0006, 0.5761], ["N", 0.6676, 0.1679, 0.5766], ["N", 0.8348, 0.5008, 0.574], ["N", 0.0017, 0.8314, 0.5751], ["N", 0.0012, 0.3366, 0.5759], ["Ga", 0.1671, 0.6658, 0.5353], ["Ga", 0.3342, 0.9996, 0.5356], ["Ga", 0.1673, 0.168, 0.5351], ["Ga", 0.332, 0.5, 0.5352], ["Ga", 0.5003, 0.8326, 0.5347], ["Ga", 0.499, 0.3319, 0.5347], ["Ga", 0.6657, 0.6654, 0.5347], ["Ga", 0.8336, 0.9989, 0.5343], ["Ga", 0.665, 0.1667, 0.5347], ["Ga", 0.8341, 0.5002, 0.5341], ["Ga", 0.0009, 0.8328, 0.5344], ["Ga", 0.0023, 0.336, 0.5347], ["N", 0.0, 0.5, 0.5211], ["N", 0.1667, 0.8333, 0.5211], ["N", 0.0, 0.0, 0.5211], ["N", 0.1667, 0.3333, 0.5211], ["N", 0.3333, 0.6667, 0.5211], ["N", 0.3333, 0.1667, 0.5211], ["N", 0.5, 0.5, 0.5211], ["N", 0.6667, 0.8333, 0.5211], ["N", 0.5, 0.0, 0.5211], ["N", 0.6667, 0.3333, 0.5211], ["N", 0.8333, 0.6667, 0.5211], ["N", 0.8333, 0.1667, 0.5211], ["Ga", 0.0, 0.5, 0.48], ["Ga", 0.1667, 0.8333, 0.48], ["Ga", 0.0, 0.0, 0.48], ["Ga", 0.1667, 0.3333, 0.48], ["Ga", 0.3333, 0.6667, 0.48], ["Ga", 0.3333, 0.1667, 0.48], ["Ga", 0.5, 0.5, 0.48], ["Ga", 0.6667, 0.8333, 0.48], ["Ga", 0.5, 0.0, 0.48], ["Ga", 0.6667, 0.3333, 0.48], ["Ga", 0.8333, 0.6667, 0.48], ["Ga", 0.8333, 0.1667, 0.48], ["N", 0.1667, 0.6667, 0.4665], ["N", 0.3333, 1.0, 0.4665], ["N", 0.1667, 0.1667, 0.4665], ["N", 0.3333, 0.5, 0.4665], ["N", 0.5, 0.8333, 0.4665], ["N", 0.5, 0.3333, 0.4665], ["N", 0.6667, 0.6667, 0.4665], ["N", 0.8333, 1.0, 0.4665], ["N", 0.6667, 0.1667, 0.4665], ["N", 0.8333, 0.5, 0.4665], ["N", 0.0, 0.8333, 0.4665], ["N", 1.0, 0.3333, 0.4665], ["Ga", 0.1667, 0.6667, 0.4254], ["Ga", 0.3333, 1.0, 0.4254], ["Ga", 0.1667, 0.1667, 0.4254], ["Ga", 0.3333, 0.5, 0.4254], ["Ga", 0.5, 0.8333, 0.4254], ["Ga", 0.5, 0.3333, 0.4254], ["Ga", 0.6667, 0.6667, 0.4254], ["Ga", 0.8333, 1.0, 0.4254], ["Ga", 0.6667, 0.1667, 0.4254], ["Ga", 0.8333, 0.5, 0.4254], ["Ga", 0.0, 0.8333, 0.4254], ["Ga", 1.0, 0.3333, 0.4254], ["N", 0.0, 0.5, 0.412], ["N", 0.1667, 0.8333, 0.412], ["N", 0.0, 0.0, 0.412], ["N", 0.1667, 0.3333, 0.412], ["N", 0.3333, 0.6667, 0.412], ["N", 0.3333, 0.1667, 0.412], ["N", 0.5, 0.5, 0.412], ["N", 0.6667, 0.8333, 0.412], ["N", 0.5, 0.0, 0.412], ["N", 0.6667, 0.3333, 0.412], ["N", 0.8333, 0.6667, 0.412], ["N", 0.8333, 0.1667, 0.412], ["Ga", 0.0, 0.5, 0.3709], ["Ga", 0.1667, 0.8333, 0.3709], ["Ga", 0.0, 0.0, 0.3709], ["Ga", 0.1667, 0.3333, 0.3709], ["Ga", 0.3333, 0.6667, 0.3709], ["Ga", 0.3333, 0.1667, 0.3709], ["Ga", 0.5, 0.5, 0.3709], ["Ga", 0.6667, 0.8333, 0.3709], ["Ga", 0.5, 0.0, 0.3709], ["Ga", 0.6667, 0.3333, 0.3709], ["Ga", 0.8333, 0.6667, 0.3709], ["Ga", 0.8333, 0.1667, 0.3709], ["N", 0.1667, 0.6667, 0.3575], ["N", 0.3333, 1.0, 0.3575], ["N", 0.1667, 0.1667, 0.3575], ["N", 0.3333, 0.5, 0.3575], ["N", 0.5, 0.8333, 0.3575], ["N", 0.5, 0.3333, 0.3575], ["N", 0.6667, 0.6667, 0.3575], ["N", 0.8333, 1.0, 0.3575], ["N", 0.6667, 0.1667, 0.3575], ["N", 0.8333, 0.5, 0.3575], ["N", 0.0, 0.8333, 0.3575], ["N", 1.0, 0.3333, 0.3575], ["H", 0.3333, 1.0, 0.3361], ["H", 0.1667, 0.1667, 0.3361], ["H", 0.3333, 0.5, 0.3361], ["H", 0.5, 0.8333, 0.3361], ["H", 0.6667, 0.6667, 0.3361], ["H", 0.6667, 0.1667, 0.3361], ["H", 0.8333, 0.5, 0.3361], ["H", 0.0, 0.8333, 0.3361], ["H", 1.0, 0.3333, 0.3361], ["Ga", 0.0079, 0.5015, 0.9991], ["Ga", 0.1652, 0.8363, 0.9988], ["Ga", 0.9945, 0.0097, 0.9987], ["Ga", 0.1678, 0.3365, 0.9997], ["Ga", 0.3363, 0.6746, 0.9995], ["Ga", 0.3303, 0.1657, 0.0013], ["Ga", 0.5006, 0.508, 0.0048], ["Ga", 0.6639, 0.832, 0.0001], ["Ga", 0.4966, 0.0011, 0.0014], ["Ga", 0.6704, 0.339, 0.0045], ["Ga", 0.8264, 0.6606, 0.9951], ["Ga", 0.8292, 0.1668, 0.0008], ["N", 0.168, 0.6726, 0.0133], ["N", 0.3313, 0.0021, 0.0147], ["N", 0.1669, 0.1699, 0.0134], ["N", 0.334, 0.506, 0.0142], ["N", 0.4989, 0.8374, 0.0142], ["N", 0.5, 0.3371, 0.0124], ["N", 0.6709, 0.6667, 0.0139], ["N", 0.8278, 0.9997, 0.0141], ["N", 0.6628, 0.1693, 0.0139], ["N", 0.8399, 0.5036, 0.0123], ["N", 0.9928, 0.835, 0.0094], ["N", 0.9994, 0.3312, 0.0136], ["Ga", 0.1673, 0.668, 0.0541], ["Ga", 0.3327, 0.9992, 0.055], ["Ga", 0.1659, 0.167, 0.0544], ["Ga", 0.3321, 0.5011, 0.0552], ["Ga", 0.4995, 0.8333, 0.0547], ["Ga", 0.499, 0.3329, 0.0554], ["Ga", 0.6692, 0.6682, 0.0548], ["Ga", 0.8327, 0.9996, 0.0546], ["Ga", 0.6662, 0.1657, 0.0553], ["Ga", 0.8365, 0.5027, 0.0543], ["Ga", 0.9986, 0.8335, 0.0527], ["Ga", 0.0001, 0.3331, 0.0544], ["N", 0.0, 0.5, 0.068], ["N", 0.1667, 0.8333, 0.068], ["N", 0.0, 0.0, 0.068], ["N", 0.1667, 0.3333, 0.068], ["N", 0.3333, 0.6667, 0.068], ["N", 0.3333, 0.1667, 0.068], ["N", 0.5, 0.5, 0.068], ["N", 0.6667, 0.8333, 0.068], ["N", 0.5, 0.0, 0.068], ["N", 0.6667, 0.3333, 0.068], ["N", 0.8333, 0.6667, 0.068], ["N", 0.8333, 0.1667, 0.068], ["Ga", 0.0, 0.5, 0.109], ["Ga", 0.1667, 0.8333, 0.109], ["Ga", 0.0, 0.0, 0.109], ["Ga", 0.1667, 0.3333, 0.109], ["Ga", 0.3333, 0.6667, 0.109], ["Ga", 0.3333, 0.1667, 0.109], ["Ga", 0.5, 0.5, 0.109], ["Ga", 0.6667, 0.8333, 0.109], ["Ga", 0.5, 0.0, 0.109], ["Ga", 0.6667, 0.3333, 0.109], ["Ga", 0.8333, 0.6667, 0.109], ["Ga", 0.8333, 0.1667, 0.109], ["N", 0.1667, 0.6667, 0.1225], ["N", 0.3333, 1.0, 0.1225], ["N", 0.1667, 0.1667, 0.1225], ["N", 0.3333, 0.5, 0.1225], ["N", 0.5, 0.8333, 0.1225], ["N", 0.5, 0.3333, 0.1225], ["N", 0.6667, 0.6667, 0.1225], ["N", 0.8333, 1.0, 0.1225], ["N", 0.6667, 0.1667, 0.1225], ["N", 0.8333, 0.5, 0.1225], ["N", 0.0, 0.8333, 0.1225], ["N", 1.0, 0.3333, 0.1225], ["Ga", 0.1667, 0.6667, 0.1636], ["Ga", 0.3333, 1.0, 0.1636], ["Ga", 0.1667, 0.1667, 0.1636], ["Ga", 0.3333, 0.5, 0.1636], ["Ga", 0.5, 0.8333, 0.1636], ["Ga", 0.5, 0.3333, 0.1636], ["Ga", 0.6667, 0.6667, 0.1636], ["Ga", 0.8333, 1.0, 0.1636], ["Ga", 0.6667, 0.1667, 0.1636], ["Ga", 0.8333, 0.5, 0.1636], ["Ga", 0.0, 0.8333, 0.1636], ["Ga", 1.0, 0.3333, 0.1636], ["N", 0.0, 0.5, 0.177], ["N", 0.1667, 0.8333, 0.177], ["N", 0.0, 0.0, 0.177], ["N", 0.1667, 0.3333, 0.177], ["N", 0.3333, 0.6667, 0.177], ["N", 0.3333, 0.1667, 0.177], ["N", 0.5, 0.5, 0.177], ["N", 0.6667, 0.8333, 0.177], ["N", 0.5, 0.0, 0.177], ["N", 0.6667, 0.3333, 0.177], ["N", 0.8333, 0.6667, 0.177], ["N", 0.8333, 0.1667, 0.177], ["Ga", 0.0, 0.5, 0.2181], ["Ga", 0.1667, 0.8333, 0.2181], ["Ga", 0.0, 0.0, 0.2181], ["Ga", 0.1667, 0.3333, 0.2181], ["Ga", 0.3333, 0.6667, 0.2181], ["Ga", 0.3333, 0.1667, 0.2181], ["Ga", 0.5, 0.5, 0.2181], ["Ga", 0.6667, 0.8333, 0.2181], ["Ga", 0.5, 0.0, 0.2181], ["Ga", 0.6667, 0.3333, 0.2181], ["Ga", 0.8333, 0.6667, 0.2181], ["Ga", 0.8333, 0.1667, 0.2181], ["N", 0.1667, 0.6667, 0.2315], ["N", 0.3333, 1.0, 0.2315], ["N", 0.1667, 0.1667, 0.2315], ["N", 0.3333, 0.5, 0.2315], ["N", 0.5, 0.8333, 0.2315], ["N", 0.5, 0.3333, 0.2315], ["N", 0.6667, 0.6667, 0.2315], ["N", 0.8333, 1.0, 0.2315], ["N", 0.6667, 0.1667, 0.2315], ["N", 0.8333, 0.5, 0.2315], ["N", 0.0, 0.8333, 0.2315], ["N", 1.0, 0.3333, 0.2315], ["H", 0.3333, 1.0, 0.2529], ["H", 0.1667, 0.1667, 0.2529], ["H", 0.3333, 0.5, 0.2529], ["H", 0.5, 0.8333, 0.2529], ["H", 0.6667, 0.6667, 0.2529], ["H", 0.6667, 0.1667, 0.2529], ["H", 0.8333, 0.5, 0.2529], ["H", 0.0, 0.8333, 0.2529], ["H", 1.0, 0.3333, 0.2529], ["Si", 0.7776, 0.775, 0.795], ["O", 0.291, 0.1611, 0.8821], ["O", 0.3525, 0.8697, 0.6639], ["Si", 0.3139, 0.7968, 0.8774], ["O", 0.5702, 0.5872, 0.6685], ["O", 0.854, 0.0419, 0.6978], ["O", 0.25, 0.1247, 0.8025], ["O", 0.7949, 0.2578, 0.7014], ["O", 0.3454, 0.9526, 0.8679], ["Y", 0.6126, 0.3215, 0.6984], ["O", 0.7937, 0.9933, 0.9227], ["O", 0.5415, 0.2035, 0.8228], ["Si", 0.5271, 0.5079, 0.7851], ["Si", 0.1056, 0.3276, 0.7555], ["Si", 0.9044, 0.2044, 0.7042], ["Si", 0.239, 0.2621, 0.8052], ["O", 0.1953, 0.501, 0.9165], ["O", 0.1179, 0.1422, 0.6665], ["O", 0.0066, 0.69, 0.7348], ["Si", 0.0222, 0.6175, 0.8888], ["Si", 0.4072, 0.4775, 0.729], ["O", 0.0407, 0.0041, 0.9174], ["Si", 0.1393, 0.2968, 0.6605], ["O", 0.5483, 0.2027, 0.879], ["O", 0.4436, 0.4229, 0.8684], ["O", 0.6696, 0.8786, 0.8399], ["O", 0.6853, 0.7758, 0.7106], ["O", 0.7726, 0.2622, 0.8498], ["O", 0.5529, 0.974, 0.6263], ["O", 0.0539, 0.496, 0.963], ["O", 0.376, 0.9958, 0.7872], ["O", 0.6083, 0.0215, 0.8044], ["O", 0.9531, 0.4947, 0.6277], ["Si", 0.78, 0.614, 0.9259], ["O", 0.162, 0.8752, 0.822], ["O", 0.1024, 0.304, 0.6278], ["O", 0.0815, 0.6331, 0.8037], ["O", 0.3658, 0.0414, 0.9182], ["O", 0.0047, 0.6616, 0.8569], ["Si", 0.4484, 0.434, 0.6565], ["O", 0.6793, 0.439, 0.8546], ["O", 0.3309, 0.663, 0.9604], ["O", 0.097, 0.6679, 0.677], ["O", 0.4705, 0.9952, 0.9622], ["O", 0.2982, 0.4092, 0.6682], ["O", 0.7615, 0.9103, 0.7876], ["O", 0.6132, 0.2068, 0.7685], ["Si", 0.6373, 0.2767, 0.8501], ["O", 0.4787, 0.3131, 0.6661], ["Si", 0.2863, 0.2949, 0.8675], ["Si", 0.7636, 0.8141, 0.8513], ["Si", 0.5536, 0.6959, 0.6891], ["O", 0.2567, 0.7148, 0.8476], ["O", 0.159, 0.9336, 0.6697], ["O", 0.6679, 0.667, 0.8668], ["O", 0.9136, 0.6205, 0.9112], ["O", 0.2038, 0.3221, 0.8927], ["Si", 0.7121, 0.378, 0.7662], ["O", 0.3759, 0.6978, 0.6272], ["O", 0.7291, 0.827, 0.6254], ["O", 0.9511, 0.8993, 0.7266], ["Y", 0.9621, 0.5253, 0.7066], ["Si", 0.0036, 0.4717, 0.7944], ["O", 0.7688, 0.5804, 0.9598], ["O", 0.7872, 0.15, 0.9632], ["Si", 0.222, 0.9721, 0.794], ["O", 0.1949, 0.872, 0.9612], ["O", 0.3299, 0.1483, 0.9623], ["Si", 0.8228, 0.503, 0.6407], ["Y", 0.1904, 0.1995, 0.9306], ["Si", 0.9127, 0.2588, 0.8415], ["Si", 0.9863, 0.8076, 0.7487], ["O", 0.6259, 0.7898, 0.9644], ["O", 0.9996, 0.2529, 0.9245], ["O", 0.9707, 0.2328, 0.7363], ["O", 0.1219, 0.2523, 0.7837], ["O", 0.9967, 0.0989, 0.9645], ["O", 0.5479, 0.8144, 0.6705], ["O", 0.477, 0.3881, 0.7194], ["Si", 0.8437, 0.8926, 0.703], ["O", 0.6164, 0.4326, 0.7803], ["O", 0.4424, 0.8049, 0.8946], ["O", 0.4204, 0.6028, 0.7089], ["O", 0.7566, 0.4289, 0.7349], ["O", 0.4842, 0.5603, 0.7578], ["O", 0.2737, 0.1135, 0.626], ["Si", 0.7252, 0.985, 0.8128], ["O", 0.6246, 0.6458, 0.8033], ["O", 0.0004, 0.9498, 0.6278], ["O", 0.1789, 0.7335, 0.8988], ["O", 0.8416, 0.665, 0.6289], ["Si", 0.3349, 0.0078, 0.9507], ["O", 0.2044, 0.2665, 0.8387], ["Si", 0.5343, 0.1088, 0.7952], ["O", 0.6406, 0.5018, 0.9083], ["Si", 0.1255, 0.7217, 0.8322], ["O", 0.1501, 0.7927, 0.6264], ["O", 0.7998, 0.4906, 0.6742], ["O", 0.8568, 0.8088, 0.8257], ["Si", 0.8813, 0.9177, 0.9084], ["O", 0.7951, 0.7661, 0.9226], ["O", 0.0138, 0.3914, 0.8222], ["Si", 0.1865, 0.8067, 0.6595], ["Si", 0.0688, 0.3646, 0.8964], ["O", 0.0831, 0.4544, 0.7675], ["O", 0.3868, 0.4027, 0.8021], ["O", 0.8695, 0.8334, 0.6733], ["Si", 0.1962, 0.5139, 0.9494], ["O", 0.0336, 0.31, 0.6829], ["O", 0.1222, 0.9162, 0.7673], ["O", 0.4371, 0.4411, 0.6231], ["O", 0.2413, 0.3829, 0.7364], ["Si", 0.6094, 0.5068, 0.8742], ["Si", 0.8493, 0.8137, 0.6405], ["Si", 0.3886, 0.0897, 0.8854], ["O", 0.8678, 0.9173, 0.8752], ["Si", 0.8902, 0.1246, 0.9436], ["O", 0.9954, 0.4602, 0.8893], ["Si", 0.1514, 0.0408, 0.6483], ["Si", 0.4582, 0.8378, 0.6463], ["O", 0.2204, 0.3834, 0.9624], ["Y", 0.5362, 0.8574, 0.9346], ["O", 0.8681, 0.1213, 0.8229], ["O", 0.6821, 0.3873, 0.6253], ["O", 0.8426, 0.4171, 0.7874], ["O", 0.9861, 0.2542, 0.8703], ["O", 0.8559, 0.7397, 0.7714]]}, "definitions": "The barrier for holes is the channel's valence edge less the insulator's, and that for electrons is the insulator's conduction edge less the channel's. By our own rule, the glass's valence edge passes over one filled level for every 20 anions, which in oxides usually puts it 0.2 to 0.7 eV under the highest, and with nitrogen can put it further. Its conduction edge passes over up to as many empty levels that are spread over fewer than ten atoms.", "run_times": ["r²SCAN and HSE06 on the channel's crystal (4 atoms): 11 s on 16 vCPUs (Intel Xeon).", "melt, quench and vibrations of the glass with PET-MAD, 6 runs (115 atoms): 2,351 to 2,452 s each on 4 vCPUs (AMD EPYC).", "r²SCAN relaxation of the glass in the DFT code, 6 runs (115 atoms): 103 to 440 s each on 16 vCPUs (AMD EPYC).", "levels of the glass in the DFT code, once with HSE06 and twice with dielectric-dependent PBE0, 6 runs (115 atoms): 226 to 365 s each on 16 vCPUs (AMD EPYC).", "melt and quench of the insulator on the channel with PET-MAD, 10 runs (295 atoms): 897 to 1,769 s each on 16 vCPUs (AMD EPYC, Intel Xeon).", "r²SCAN relaxation of the stack in the DFT code, 10 runs (385 atoms): 435 to 673 s each on 16 vCPUs (AMD EPYC, Intel Xeon)."]}